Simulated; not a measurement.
{"formula": "Tb3CuAl3Ge2", "space_group": "P-62m", "property": "electric field gradients and quadrupole couplings", "method": {"name": "r²SCAN", "program": "our DFT code", "known_error": "In our tests on 74 crystals, 83 quadrupole couplings of various elements lay typically 10% from the measured ones, and within 25% four times in five, though small ones can be far off."}, "notes": ["The gradients are for atoms at rest. Vzz is the tensor's principal value of largest size. A coupling is the size of eQVzz/h, for the isotope's tabulated quadrupole moment Q (Stone, IAEA, INDC(NDS)-0833, 2021).", "In our tests on five metals of lanthanides with 4f in the core, each relaxed in both codes, our DFT code's and VASP's gradients at atoms other than the lanthanide and Pt differed by up to a quarter, and small ones and their asymmetries by more.", "Any hyperfine field from the 4f moments of Tb is left out.", "The remaining notes are on the crystal's structure and ground state.", "Tb is calculated as trivalent, with its 4f electrons held in the core, so their moment and levels are left out. Its PAW file is pslibrary's, regenerated with an added f projector that was set by agreement with VASP."], "caution": "Some of these results are doubtful; see the notes after them.", "structure": {"cell": {"a": 6.994, "c": 4.176}, "sites": [["Tb", "3f", 0.4024, 0, 0], ["Cu", "1a", 0, 0, 0], ["Al", "3g", 0.7696, 0, 0.5], ["Ge", "2d", "1/3", "2/3", 0.5]], "relaxed_in": "r²SCAN", "starting_structure": "a calculated one from the Open Quantum Materials Database"}, "values": {"sites": {"Tb": {"Vzz_1e21_V_per_m2": null}, "Cu": {"Vzz_1e21_V_per_m2": -1.46, "asymmetry": 0.0, "Vzz_axis": "along c", "isotope": "63Cu", "quadrupole_coupling_size_MHz": 7.75, "highest_NQR_line_MHz": 3.87}, "Al": {"Vzz_1e21_V_per_m2": 1.01, "asymmetry": 0.79, "isotope": "27Al", "quadrupole_coupling_size_MHz": 3.57, "highest_NQR_line_MHz": 0.977}, "Ge": {"Vzz_1e21_V_per_m2": -10.2, "asymmetry": 0.0, "isotope": "73Ge", "quadrupole_coupling_size_MHz": 48.2, "highest_NQR_line_MHz": 8.03}}}, "ground_state": {"method": "r²SCAN", "program": "our DFT code", "energy_above_hull_meV_per_atom": 0, "magnetic_order_without_4f_moments": "none"}, "notes_on_the_results": {"notes": ["In 10²¹ V/m², Vzz comes out as +4.5 (asymmetry 0.26) at Tb. That isn't given as a value, since the 4f electrons are frozen as a round shell, which leaves out their own gradient.", "By Löwdin's projections, Cu's d orbitals hold 9.67 electrons, and dxy + dx²−y² − (dxz + dyz)/2 − dz² is +0.01, with z along the axis of Vzz. These counts move charge from anions to cations, so they compare only between sites with like neighbours, and to about 0.03 electron. A positive imbalance makes Vzz more positive, but uneven p orbitals, which aren't counted, often outweigh it.", "At Al and Ge, a coarser mesh of k-points may change the gradient by up to a quarter, or by 0.04 × 10²¹ V/m² where it is small."]}, "run_times": {"this_property": ["Our DFT code, r²SCAN single point with electric field gradients (9 atoms, 2,880 k-points): 27 s on 16 vCPUs (AMD EPYC).", "Our DFT code, r²SCAN single point with electric field gradients (9 atoms, 1,215 k-points): 35 s on 4 vCPUs (AMD EPYC).", "Our DFT code, r²SCAN single point (9 atoms, 588 k-points): 26 s on 4 vCPUs (AMD EPYC).", "Together these used 11 vCPU-minutes."]}}